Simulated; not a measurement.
{"formula": "TlCrP2S7", "space_group": "C2", "property": "Bader charges", "method": {"name": "r²SCAN, with Bader's analysis of the density", "program": "our DFT code", "known_error": "In our tests on over 100 crystals, our DFT code's and VASP's mean charges of an element differed by 0.01 e in the median, and by about 0.3 e at most, in perchlorates, where our DFT code's match a calculation with all the electrons."}, "notes": ["Sites are numbered by element in the order of the structure's list, and are given only where an element's atoms differ by 0.05 e or more.", "A Bader charge is not an oxidation state: in a salt it's usually smaller, and in an alloy it also counts how the atoms share the space.", "Our own script averages the atoms' charges, and gives any maximum of the density on a bond between two like atoms of a non-metal or metalloid to those atoms.", "The values leave out spin–orbit coupling.", "The remaining notes are on the crystal's structure and ground state.", "r²SCAN can choose the wrong magnetic order, or give one to a crystal that really has none."], "caution": "The crystal's structure or ground state is in some doubt; see the notes after the results.", "structure": {"cell": {"a": 8.573, "b": 9.659, "c": 6.368, "beta": 96.98}, "sites": [["Tl", "2a", 0, 0, 0], ["Cr", "2b", 0, 0.6089, 0.5], ["P", "4c", 0.2022, 0.2625, 0.5787], ["S", "2b", 0, 0.1333, 0.5], ["S", "4c", 0.1453, 0.4366, 0.7259], ["S", "4c", 0.1628, 0.6373, 0.219], ["S", "4c", 0.1798, 0.779, 0.6762]], "relaxed_in": "r²SCAN", "starting_structure": "a calculated one from the Open Quantum Materials Database"}, "values": {"mean_charges_e": {"Tl": 0.75, "Cr": 1.42, "P": 1.61, "S": -0.77}, "charges_of_unlike_sites_e": {"S1": -0.61, "S2": -0.83, "S3": -0.79, "S4": -0.77}, "mean_basin_volumes_Å3": {"Tl": 32.9, "Cr": 9.9, "P": 10.2, "S": 28.2}}, "ground_state": {"method": "r²SCAN", "program": "our DFT code", "energy_above_hull_meV_per_atom": 0, "magnetic_order": "antiferromagnetic"}, "notes_on_the_results": {"notes": ["The remaining notes are on the crystal's structure and ground state.", "Without a U, the gap in r²SCAN of a compound with moments on an open d shell can be several times too narrow."]}, "run_times": {"this_property": ["Our DFT code, r²SCAN single point with Bader charges (22 atoms, 80 k-points, spin-polarised): 38 s on 16 vCPUs (Intel Xeon)."]}}